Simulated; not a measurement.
{"formula": "C29H20CoN2O3P", "space_group": "C2", "property": "Bader charges", "method": {"name": "r²SCAN+rVV10, with Bader's analysis of the density", "program": "our DFT code", "known_error": "In our tests on over 100 crystals, our DFT code's and VASP's mean charges of an element differed by 0.01 e in the median, and by about 0.3 e at most, in perchlorates, where our DFT code's match a calculation with all the electrons."}, "notes": ["Sites are numbered by element in the order of the structure's list, and are given only where an element's atoms differ by 0.05 e or more.", "A Bader charge is not an oxidation state: in a salt it's usually smaller, and in an alloy it also counts how the atoms share the space.", "Our own script averages the atoms' charges, and gives any maximum of the density on a bond between two like atoms of a non-metal or metalloid to those atoms.", "The remaining notes are on the crystal's structure and ground state.", "In a crystal of molecules, the gap in r²SCAN+rVV10 was typically 35 to 45% narrower than by G₀W₀ in our tests."], "structure": {"cell": {"a": 18.188, "b": 7.065, "c": 12.956, "beta": 134.34}, "sites": [["N", "4c", 0.2237, -0.0073, 0.155], ["H", "4c", 0.048, 0.8056, 0.8097], ["H", "4c", 0.1038, 0.6003, 0.7205], ["H", "4c", 0.1132, 0.0282, 0.5085], ["H", "4c", 0.1044, 0.2743, 0.8035], ["H", "4c", 0.1321, 0.7916, 0.3045], ["H", "4c", 0.1719, 0.3506, 0.0504], ["H", "4c", 0.2014, 0.3678, 0.5986], ["H", "4c", 0.2599, 0.8289, 0.7055], ["H", "4c", 0.2469, 0.0665, 0.9974], ["H", "4c", 0.2572, 0.5766, 0.5103], ["Co", "2a", 0, 0.9846, 0], ["C", "2a", 0, 0.7324, 0], ["C", "4c", 0.0067, 0.7101, 0.2799], ["C", "4c", 0.025, 0.5944, 0.6708], ["C", "4c", 0.0335, 0.1158, 0.1443], ["C", "4c", 0.0453, 0.4677, 0.4425], ["C", "4c", 0.101, 0.1674, 0.6448], ["C", "4c", 0.1081, 0.7024, 0.3447], ["C", "4c", 0.1442, 0.0398, 0.6164], ["C", "4c", 0.1379, 0.1762, 0.7817], ["C", "4c", 0.1378, 0.9853, 0.0949], ["C", "4c", 0.147, 0.4618, 0.5084], ["C", "4c", 0.1781, 0.5803, 0.4593], ["C", "4c", 0.2192, 0.0609, 0.8914], ["C", "4c", 0.2263, 0.9277, 0.7268], ["C", "4c", 0.2359, 0.4395, 0.1357], ["P", "2b", 0, 0.3175, 0.5], ["O", "2a", 0, 0.5706, 0], ["O", "4c", 0.0561, 0.2022, 0.2377]], "relaxed_in": "r²SCAN+rVV10", "starting_structure": "a measured one from the Crystallography Open Database"}, "values": {"mean_charges_e": {"N": -1.4, "H": 0.07, "Co": 0.78, "C": 0.05, "P": 2.82, "O": -1.21}, "charges_of_unlike_sites_e": {"H1": 0.07, "H2": 0.12, "H3": 0.06, "H4": 0.07, "H5": 0.05, "H6": 0.06, "H7": 0.09, "H8": 0.07, "H9": 0.1, "H10": 0.06, "C1": 1.04, "C2": -0.03, "C3": -0.04, "C4": 1.03, "C5": -0.73, "C6": -0.73, "C7": -0.04, "C8": -0.04, "C9": 0.0, "C10": 0.81, "C11": -0.01, "C12": -0.02, "C13": -0.02, "C14": -0.01, "C15": -0.02}, "mean_basin_volumes_Å3": {"N": 20.6, "H": 6.5, "Co": 10.0, "C": 11.7, "P": 6.2, "O": 21.1}}, "ground_state": {"method": "r²SCAN+rVV10", "program": "our DFT code", "energy_above_hull_meV_per_atom": 290, "magnetic_order": "none"}, "notes_on_the_results": {"notes": ["The remaining notes are on the crystal's structure and ground state.", "Its volume ends 5% smaller than in the measured structure from which it began. The calculation leaves out thermal and zero-point expansion."]}, "run_times": {"this_property": ["Our DFT code, r²SCAN+rVV10 single point with Bader charges (56 atoms, 72 k-points): 49 s on 16 vCPUs (AMD EPYC)."]}}